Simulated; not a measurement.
{"formula": "Mn3Cr2V(PO4)6", "space_group": "P1", "property": "band gap", "method": {"name": "HSE06, without phonons or spin–orbit coupling", "program": "dft", "known_error": "In our tests on 44 magnetic insulators of 3d metals, HSE06 missed the measured gap, mostly an edge of absorption, by 0.7 eV on average, and was usually too wide."}, "notes": ["HSE06 can hold up moments and open a false gap in a compound that is really a metal, as many with one d electron or a mixed valence are.", "Coordinates of k are in the reciprocal axes of the conventional cell.", "The remaining notes are on the crystal's structure and ground state.", "r²SCAN+U can choose the wrong magnetic order, or give one to a crystal that really has none."], "caution": "The crystal's structure or ground state is in some doubt; see the notes after the results.", "structure": {"cell": {"a": 8.243, "b": 8.24, "c": 8.383, "alpha": 62.35, "beta": 62.2, "gamma": 62.45}, "sites": [["Mn", "1a", 0, 0, 0], ["Mn", "1a", 0.206, 0.2049, 0.2073], ["Mn", "1a", 0.5073, 0.4904, 0.498], ["Cr", "1a", 0.3552, 0.3525, 0.3562], ["Cr", "1a", 0.8585, 0.847, 0.8536], ["V", "1a", 0.7056, 0.7042, 0.7131], ["P", "1a", 0.1102, 0.4051, 0.8018], ["P", "1a", 0.3111, 0.8927, 0.6028], ["P", "1a", 0.4037, 0.8001, 0.104], ["P", "1a", 0.6095, 0.2982, 0.9088], ["P", "1a", 0.8052, 0.1025, 0.4166], ["P", "1a", 0.9024, 0.6066, 0.307], ["O", "1a", 0.0411, 0.2434, 0.8451], ["O", "1a", 0.1033, 0.4567, 0.306], ["O", "1a", 0.1067, 0.9023, 0.7501], ["O", "1a", 0.1752, 0.3845, 0.9503], ["O", "1a", 0.2433, 0.8565, 0.0283], ["O", "1a", 0.2627, 0.4213, 0.5977], ["O", "1a", 0.3104, 0.0941, 0.4586], ["O", "1a", 0.3664, 0.7352, 0.5243], ["O", "1a", 0.3824, 0.9457, 0.1758], ["O", "1a", 0.415, 0.5949, 0.2486], ["O", "1a", 0.4637, 0.2965, 0.1079], ["O", "1a", 0.4621, 0.8363, 0.6947], ["O", "1a", 0.5397, 0.3281, 0.7591], ["O", "1a", 0.5987, 0.2605, 0.4285], ["O", "1a", 0.6099, 0.7773, 0.9454], ["O", "1a", 0.6934, 0.4602, 0.8462], ["O", "1a", 0.75, 0.533, 0.3363], ["O", "1a", 0.772, 0.0957, 0.924], ["O", "1a", 0.7767, 0.9417, 0.6194], ["O", "1a", 0.8496, 0.0355, 0.2586], ["O", "1a", 0.8381, 0.688, 0.4661], ["O", "1a", 0.9229, 0.7606, 0.1034], ["O", "1a", 0.9477, 0.6091, 0.7787], ["O", "1a", 0.9516, 0.1703, 0.4024]], "relaxed_in": "r²SCAN+U (U = 1.7 eV on Mn, 1 eV on Cr and 1 eV on V)", "starting_structure": "a calculated one from the Materials Project"}, "values": {"band_gap_eV": 1.44, "gap_type": "direct", "valence_top_at": "zone-boundary point k = (0, 0.5, 0.5)", "conduction_bottom_at": "zone-boundary point k = (0, 0.5, 0.5)", "least_direct_gap_eV": 1.44, "sizes_of_the_largest_moments_within_atomic_spheres_μB": {"Mn": 4.1, "Cr": 2.53, "V": 0.8}}, "ground_state": {"method": "r²SCAN+U", "program": "dft", "energy_above_hull_meV_per_atom": 90, "band_gap_eV": 0.23, "magnetic_order": "ferrimagnetic", "kind_of_order_is_decided_in_this_method": false}, "notes_on_the_results": {"notes": ["Both edges belong to the majority spin.", "The valence bands are as high at the zone-boundary point k = (0, 0, 0.5), to within 0.01 eV.", "The conduction bands are as low at the zone-boundary point k = (0.5, 0.5, 0), to within 0.01 eV.", "The remaining notes are on the crystal's structure and ground state.", "The magnetic order is undecided, since the lowest states are too close to rank with confidence.", "The gap depends on the order: in r²SCAN+U and on the same k-points, another state, with opposed spins and no net moment, has a gap that is 0.14 eV wider."]}, "run_times": {"this_property": ["HSE06 single point with band energies, 2 runs (36 atoms, 3×3×3 k-mesh, bands at 7 k-points, spin-polarised): 2.2 to 3.7 min each on 32 vCPUs (Intel Xeon)."]}}